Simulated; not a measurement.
{"formula": "Ag3Sb", "space_group": "Pmmn", "property": "band gap", "method": {"name": "HSE06, without phonons or spin–orbit coupling, but for the values that name the coupling", "program": "dft", "known_error": "In our tests HSE06 closed several narrow gaps, of up to 0.3 eV, and an optical one of 0.75 eV. A zero can also be false where the real crystal has a lower symmetry."}, "values": {"band_gap_eV": 0.0, "band_gap_with_spin_orbit_eV": 0.0}, "measured": ["Measured on Ag3Sb (phase not stated): band gap 0 eV (metallic, no gap)."], "structure": {"origin_choice": 2, "cell": {"a": 4.873, "b": 5.999, "c": 5.326}, "sites": [["Ag", "2a", 0.25, 0.25, 0.1734], ["Ag", "4e", 0.25, 0.0016, 0.6537], ["Sb", "2b", 0.25, 0.75, 0.1713]], "relaxed_in": "r²SCAN", "starting_structure": "a measured one from the Crystallography Open Database"}, "ground_state": {"method": "r²SCAN", "program": "dft", "energy_above_hull_meV_per_atom": 44, "band_gap_eV": 0.0, "band_gap_with_spin_orbit_eV": 0.0, "magnetic_order": "none"}, "notes_on_the_results": {"notes": ["When HSE06 is made self-consistent with spin–orbit coupling, there is still no gap."]}, "run_times": {"this_property": ["HSE06 single point with band energies (8 atoms, 108 k-points, bands at 10 k-points): 2.3 min on 16 vCPUs (AMD EPYC).", "r²SCAN+SOC single point with band energies (8 atoms, 160 k-points, with a search for the band edges over many further k-points): 22 s on 16 vCPUs (AMD EPYC).", "HSE06+SOC single point with band energies (8 atoms, 108 k-points, bands at 3 k-points): 4.8 min on 32 vCPUs (AMD EPYC).", "Together these used 3.3 vCPU-hours."]}}